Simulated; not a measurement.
{"formula": "CdZn4Se5", "space_group": "P3m1", "property": "spontaneous polarisation and its reversal", "method": {"name": "r²SCAN, with a search for a non-polar structure from which the Berry phase could be followed, at 0 K", "program": "The DFT code, with our own scripts for that search", "known_error": "In our tests on eight crystals a second program repeated the reference's energy within about 4 meV per atom, but those references all had sound paths to their crystals, and lay less than 200 meV per atom above them."}, "notes": ["The reference was relaxed with its symmetry held, and is given with its own axes, origin and order of sites.", "The search went on to far references, which take a large shear, or a shift of over 1.2 Å for some atom or 0.56 Å as a root mean square.", "Of three far references that were found, DFT was given only the two that a learned potential, PET-OMat, chose after relaxing each itself. No value here is the potential's.", "References were sought only in the crystal's primitive cell. An antipolar order that needs a larger cell wasn't tried, and could lie far lower, even below the crystal.", "The remaining notes are on the crystal's structure and ground state.", "The gap in r²SCAN is typically 20 to 30% too narrow, by our tests."], "caution": "Some of these results are doubtful; see the notes after them.", "values": {"spontaneous_polarisation_μC_per_cm2": null, "switching_barrier_upper_bound_meV_per_atom": null, "polar_well_depth_upper_bound_meV_per_atom": null, "ideal_switching_field_upper_bound_MV_per_cm": null, "reference_energy_above_the_crystal_meV_per_atom": 174, "reference_structure": {"space_group": "P-6m2", "cell": {"a": 4.168, "c": 33.382}, "sites": [["Cd", "2g", 0, 0, 0.4111], ["Zn", "1a", 0, 0, 0], ["Zn", "1d", "1/3", "2/3", 0.5], ["Zn", "2g", 0, 0, 0.2112], ["Zn", "2h", "1/3", "2/3", 0.0838], ["Zn", "2h", "1/3", "2/3", 0.2719], ["Se", "1b", 0, 0, 0.5], ["Se", "1c", "1/3", "2/3", 0], ["Se", "2g", 0, 0, 0.0929], ["Se", "2g", 0, 0, 0.2897], ["Se", "2h", "1/3", "2/3", 0.1932], ["Se", "2h", "1/3", "2/3", 0.3899]]}}, "structure": {"cell": {"a": 4.056, "c": 33.552}, "sites": [["Cd", "1a", 0, 0, 0], ["Cd", "1a", 0, 0, 0.2086], ["Zn", "1a", 0, 0, 0.4083], ["Zn", "1a", 0, 0, 0.6026], ["Zn", "1a", 0, 0, 0.7969], ["Zn", "1b", "1/3", "2/3", 0.1024], ["Zn", "1b", "1/3", "2/3", 0.3112], ["Zn", "1b", "1/3", "2/3", 0.5055], ["Zn", "1b", "1/3", "2/3", 0.6997], ["Zn", "1b", "1/3", "2/3", 0.8938], ["Se", "1a", 0, 0, 0.0787], ["Se", "1a", 0, 0, 0.2872], ["Se", "1a", 0, 0, 0.4816], ["Se", "1a", 0, 0, 0.6758], ["Se", "1a", 0, 0, 0.8701], ["Se", "1b", "1/3", "2/3", 0.1753], ["Se", "1b", "1/3", "2/3", 0.3844], ["Se", "1b", "1/3", "2/3", 0.5787], ["Se", "1b", "1/3", "2/3", 0.773], ["Se", "1b", "1/3", "2/3", 0.9667]], "relaxed_in": "r²SCAN", "starting_structure": "a calculated one from the Alexandria database"}, "ground_state": {"method": "r²SCAN", "program": "dft", "energy_above_hull_meV_per_atom": 20, "magnetic_order": "none"}, "notes_on_the_results": {"notes": ["No polarisation or barrier is given. The reference is a non-polar structure halfway to the reversed crystal, but it has no gap, or one under 0.15 eV, in r²SCAN (whose gaps are usually too narrow). Each atom is taken straight to a nearby place of its kind in the reversed copy, so routes on which a group turns far, and most on which layers slide, aren't tried.", "With no path to it, a reference this high says little of how firmly the crystal is polar, and no depth is given for the polar well.", "A far one, in space group P4/mmm, lies 279 meV per atom above the crystal. It gives no polarisation, since it has no gap, or one under 0.15 eV, in r²SCAN (whose gaps are usually too narrow).", "The remaining notes are on the crystal's structure and ground state.", "Another structure of this formula, one from the Materials Project in space group I-4m2, lies 11 meV per atom below the crystal."]}, "run_times": {"this_property": ["r²SCAN relaxation, 8 runs (20 atoms): from 21 s (288 k-points, 2 steps) to 94 s (234 k-points, 5 steps) on 16 vCPUs (AMD EPYC), summing to 6.0 min.", "The learned potential PET-OMat, screening of polarisation-switching paths (20 atoms, 3 paths): 23 s on 4 vCPUs (Intel Xeon).", "r²SCAN single point (20 atoms, 242 k-points): 20 s on 16 vCPUs (Intel Xeon).", "Together these used 1.7 vCPU-hours."]}}